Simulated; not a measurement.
{"formula": "BiAs3S6", "space_group": "P2_1/m", "property": "surface energy and band edges", "of": {"face": "(1 0 -1)", "termination": "As, with S at 0.78 Å beneath it as cut"}, "method": {"name": "r²SCAN+rVV10 on a slab, with HSE06 for the band edges that are marked so", "program": "dft", "known_error": "In our tests on ten faces, ionisation energies were on average 0.4 eV off in HSE06 and 0.8 in r²SCAN, and up to 1.1 and 1.7 too low (MgO), and seven faces' affinities 0.3 and 0.4 eV off on average, and up to 0.9 and 1.2; the surface energy is untested."}, "notes": ["The band edges are the crystal's own, and leave out the face's states in the gap.", "Layers, chains or molecules can stay where the learned potential left them, with forces under the limit, so the outer atoms' moves are unsure.", "The cut isn't flat, but goes round some atoms.", "The cut breaks no bond between nearest neighbours.", "The slab is bare and stoichiometric. A learned potential (PET-OMat) chose its cut and starting positions, from which r²SCAN+rVV10 relaxed it, with its middle held. A reconstruction may have been missed."], "caution": "The crystal's structure or ground state is in some doubt; see the notes after the results.", "structure": {"cell": {"a": 11.305, "b": 3.684, "c": 11.521, "beta": 108.84}, "sites": [["Bi", "2e", 0.1751, 0.25, 0.0098], ["As", "2e", 0.3634, 0.25, 0.4468], ["As", "2e", 0.6052, 0.25, 0.1347], ["As", "2e", 0.9177, 0.25, 0.6611], ["S", "2e", 0.1402, 0.25, 0.4805], ["S", "2e", 0.2471, 0.25, 0.8016], ["S", "2e", 0.5612, 0.25, 0.4012], ["S", "2e", 0.603, 0.25, 0.9392], ["S", "2e", 0.7458, 0.25, 0.7227], ["S", "2e", 0.9775, 0.25, 0.1246]], "relaxed_in": "r²SCAN+rVV10", "starting_structure": "a calculated one from the Alexandria database", "slab": {"atoms": 60, "thickness_A": 27.8, "surface_cell": {"a": 3.68, "b": 13.28, "gamma": 90.0}}}, "values": {"surface_energy_J_per_m2": 0.23, "ionisation_energy_eV": 5.23, "electron_affinity_eV": 4.24, "ionisation_energy_hse06_eV": 5.43, "electron_affinity_hse06_eV": 4.02, "gap_at_face_eV": 0.81, "empty_surface_states_below_conduction_bottom_eV": 0.18, "tensile_surface_stress_averaged_over_directions_N_per_m": 0.4, "outer_atoms_move_out_from_slab_middle_A": {"As": -0.17}}, "ground_state": {"method": "r²SCAN+rVV10", "program": "dft", "energy_above_hull_meV_per_atom": 59, "magnetic_order": "none"}, "notes_on_the_results": {"notes": ["The values leave out spin–orbit coupling, which takes the crystal's gap from 0.99 to 0.90 eV, and can move both band edges.", "The remaining notes are on the crystal's structure and ground state.", "Spin–orbit coupling narrows the gap in r²SCAN+rVV10 little, if at all. In our tests on such compounds of Pb, Bi or Po, that gap was typically 20 to 30% narrower than HSE06's, which may itself be too wide."]}, "run_times": {"this_property": ["The learned potential PET-OMat, first guess at the structure, which DFT may not use (20 atoms): 12 s on 4 vCPUs (AMD EPYC).", "The learned potential PET-OMat, screening and relaxations of candidate slabs, 3 runs (at most 128 atoms): from 3.4 min (1 face) to 10 min (13 faces) on 16 vCPUs (AMD EPYC), summing to 18 min.", "r²SCAN+rVV10 single point, 11 runs: from 11 s (20 atoms, 96 k-points) to 42 s (60 atoms, 24 k-points, cell with vacuum) on 16 vCPUs (AMD EPYC), summing to 3.7 min.", "r²SCAN+rVV10 single point, 3 runs (20 atoms): from 14 s (30 k-points) to 21 s (10 k-points, cell with vacuum) on 4 vCPUs (AMD EPYC), summing to 53 s.", "r²SCAN+rVV10 relaxation in a fixed cell, 6 runs (cell with vacuum): from 25 s (20 atoms, 10 k-points, 8 steps) to 58 s (40 atoms, 12 k-points, 10 steps) on 16 vCPUs (AMD EPYC), summing to 4.1 min.", "r²SCAN+rVV10 single point with band energies, 3 runs (cell with vacuum): from 50 s (40 atoms, 24 k-points, bands at 21 k-points) to 74 s (60 atoms, 24 k-points, bands at 21 k-points) on 16 vCPUs (AMD EPYC), summing to 3.0 min.", "r²SCAN+rVV10 single point with band energies, 2 runs (20 atoms, bands at 1 k-point): 12 s (18 k-points) and 16 s (32 k-points) on 4 vCPUs (AMD EPYC).", "HSE06 single point with band energies (20 atoms, 32 k-points, bands at 2 k-points): 33 s on 32 vCPUs (AMD EPYC).", "HSE06 single point, 3 runs (cell with vacuum): from 39 s (20 atoms, 10 k-points) to 2.2 min (40 atoms, 10 k-points) on 16 vCPUs (AMD EPYC), summing to 4.7 min.", "Together these used 9.3 vCPU-hours.", "These runs were for 3 cuts of its faces together."]}}